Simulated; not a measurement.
{"formula": "Sr2CaWO6", "space_group": "P2_1/c", "property": "an insulator's optical gap, which is its quasiparticle gap less the exciton's binding", "method": {"name": "G₀W₀ with the Bethe–Salpeter equation, starting from the crystal as relaxed in r²SCAN", "program": "dft", "as_run": ["Optical gap by G₀W₀ and the Bethe–Salpeter equation, in the DFT code, from r²SCAN's states on its structure from r²SCAN. Spin–orbit coupling, phonons and the ions' screening are left out."], "by_quantity": ["optical gap: G₀W₀ and the Bethe–Salpeter equation, for the lowest exciton, which may be dark or indirect"], "in_general": "The lowest singlet exciton's binding energy is taken off G₀W₀'s gap from r²SCAN, which copper can make 1 eV too low. Spin–orbit coupling, phonons and the ions' screening are left out. The result missed 45 measured optical gaps above 3 eV by 0.4 eV on average, against HSE06's 0.8. It was 0.3 eV too high in d⁰ and f⁰ oxides under 5 eV, probably partly because our basis is incomplete, and averaged 0.3 too low above 5 eV. The DFT code calculates the quasiparticle levels and solves the equation. Our own scripts extrapolate both in k-points and basis, subtract the binding from the gap, and use the Wannier–Mott formula for an exciton that is too wide.", "caveats": ["No parameter was fitted to measurement, but r²SCAN is G₀W₀'s usual start here because it came nearest to measured gaps in tests, which may have included this crystal."]}, "notes": ["Optical gap by G₀W₀ and the Bethe–Salpeter equation, in the DFT code, from r²SCAN's states on its structure from r²SCAN. Spin–orbit coupling, phonons and the ions' screening are left out."], "structure": {"cell": {"a": 5.759, "b": 5.876, "c": 10.026, "beta": 125.22}, "sites": [["Sr", "4e", 0.2391, 0.0426, 0.7485], ["Ca", "2a", 0, 0, 0], ["W", "2d", 0.5, 0, 0.5], ["O", "4e", 0.1918, 0.1874, 0.4602], ["O", "4e", 0.2691, 0.7325, 0.4524], ["O", "4e", 0.3557, 0.0271, 0.2733]], "relaxed_in": "r²SCAN", "starting_structure": "a measured one from the Crystallography Open Database"}, "values": {"optical_gap_by_G₀W₀_and_the_Bethe–Salpeter_equation_in_eV": 3.99, "energy_of_the_lowest_direct_exciton_by_G₀W₀_and_the_Bethe–Salpeter_equation_in_eV": 4.01, "excess_of_the_least_direct_gap_over_the_band_gap_by_G₀W₀_before_the_exciton_in_eV": 0.02, "binding_energy_of_the_exciton_that_the_optical_gap_counts_in_eV": 1.26, "band_gap_by_G₀W₀_before_the_exciton_in_eV": 5.25, "is_found_to_have_a_dark_or_weak_lowest_exciton_with_no_bright_line_within_0.4_eV_(counted_as_no_if_its_brightness_isn't_calculated)": true}, "notes_on_the_results": {"notes": ["Band gap by G₀W₀: 5.25 eV, indirect, from the zone-boundary point k = (0, 0.5, 0.5) to Γ. The least direct gap is 5.27 eV, at Γ. Other k-points, in another valley or along a flat band, lie so near an edge in energy that whether the gap is direct is too close to tell. Taken at face value, the valence band is about as high at a point near k = (0.03, 0.37, 0.17) as at the zone-boundary point k = (0, 0.5, 0.5). Here k is in the reciprocal axes of the conventional cell.", "On r²SCAN's bands, all moved by one shift, the equation binds the lowest singlet exciton by 1.36 eV below the least direct gap, with an electronic permittivity of 3.69 in the random-phase approximation, after numerical corrections to the 1.34 and 1.34 eV that meshes of 24 and 64 k-points give. On G₀W₀'s own levels, by a run on a coarse mesh, that becomes 1.26 eV.", "The lowest singlet is dark, with an oscillator strength under 0.0001 per nm³. It sets the optical gap all the same, since it can still absorb a little, by itself or with a phonon. The first bright line lies about 564 meV above it.", "Optical gap: 3.99 eV, with a numerical error of about 0.08 eV. The binding energy is taken off the band gap, which lies a little under the least direct one.", "Spin–orbit coupling narrows r²SCAN's gap by 0.05 eV, which isn't included."], "on_the_method": {"uncertainty_of_the_calculation": {"optical gap": "0.08 eV"}}}, "run_times": {"this_calculation": ["G₀W₀@r²SCAN quasiparticle energies with their ground state, 4 runs (20 atoms): from 10 s (2 k-points, 709 bands, 100 eV screening cutoff) to 40 s (2 k-points, 1,428 bands, 165 eV screening cutoff) on 4 vCPUs (AMD EPYC), summing to 99 s.", "G₀W₀@r²SCAN quasiparticle energies with their ground state, 2 runs (20 atoms): 28 s (24 k-points, 709 bands, 100 eV screening cutoff) and 44 s (2 k-points, 2,733 bands, 260 eV screening cutoff) on 16 vCPUs (AMD EPYC).", "r²SCAN single point with band energies, 2 runs (20 atoms, 36 k-points): 8 s (bands at 1 k-point) and 9 s (bands at 8 k-points) on 4 vCPUs (AMD EPYC).", "r²SCAN single point with band energies, 2 runs (20 atoms, 150 k-points): 12 s (bands at 18 k-points) and 13 s (bands at 53 k-points) on 16 vCPUs (AMD EPYC).", "r²SCAN DFPT permittivity and Born charges with their ground state (20 atoms, 48 k-points, 288-point k-mesh for the field's response in a reduced basis): 2.0 min on 16 vCPUs (AMD EPYC).", "BSE@r²SCAN singlet and triplet excitons with their ground state and RPA screening, 4 runs (20 atoms): from 50 s (24 k-points, 29 valence and 8 conduction bands, 223 empty bands in the screening, 50 eV screening cutoff) to 5.1 min (24 k-points, 36 valence and 30 conduction bands, 726 empty bands in the screening, 110 eV screening cutoff) on 16 vCPUs (AMD EPYC), summing to 9.0 min.", "BSE@G₀W₀@r²SCAN singlet exciton with its quasiparticle energies and ground state (20 atoms, 24 k-points, 29 valence and 8 conduction bands, 629 empty bands in the screening, 100 eV screening cutoff): 9.8 min on 16 vCPUs (AMD EPYC).", "r²SCAN+SOC single point with band energies (20 atoms, 36 k-points, with a search for the band edges over many further k-points): 18 s on 16 vCPUs (AMD EPYC).", "Together these used 6.2 vCPU-hours."]}}